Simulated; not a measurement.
{"material": "amorphous Co₈₄Ta₁₆", "nominal_atomic_percent": {"Co": 84.0, "Ta": 16.0}, "how_its_cells_were_made": "The learned potential PET-OMat-S 1.0 cooled 4 melts of about 100 atoms (starting temperature 1900 to 2000 K) at 15 to 140 K/ps, with its pressure corrected to DFT's, to 45% of their starting temperature, and then to 300 K in a few ps. VASP, in r²SCAN at one k-point, with collinear spin from a ferromagnetic start, then relaxed each glass's atoms and volume at 0 K. So fast a quench leaves more disorder than a real glass has, and the composition may really crystallise or unmix.", "cell": "Number 4 of 4. One cell's values scatter about the glass's.", "atoms_in_the_cell": {"Co": 84, "Ta": 16}, "structure": {"method": "A learned potential's quench, relaxed in r²SCAN by VASP.", "cubic_cell_side_angstrom": 10.609, "positions_angstrom": {"Co": [[1.55, 4.67, 1.48], [2.25, 5.99, 7.3], [4.6, 6.36, 4.36], [2.97, 7.62, 8.88], [9.25, 7.66, 0.88], [4.5, 6.39, 1.77], [7.98, 1.07, 4.13], [5.0, 0.33, 5.71], [10.26, 5.53, 0.28], [0.37, 2.33, 7.7], [10.38, 3.29, 1.43], [8.1, 6.08, 9.7], [5.26, 2.52, 6.67], [6.61, 1.79, 2.11], [2.83, 7.49, 5.47], [1.39, 8.61, 3.6], [8.84, 1.64, 7.97], [10.0, 2.11, 3.76], [4.94, 8.64, 5.16], [7.16, 9.6, 4.76], [5.01, 9.47, 9.1], [3.4, 9.32, 6.93], [5.83, 4.87, 10.33], [0.98, 2.67, 5.42], [3.18, 8.73, 0.64], [0.55, 9.28, 5.7], [7.85, 10.19, 8.63], [8.14, 3.52, 3.38], [8.45, 5.43, 7.42], [2.66, 0.2, 2.33], [6.65, 0.15, 0.23], [4.23, 2.25, 2.29], [6.21, 5.73, 8.06], [0.54, 6.86, 2.09], [3.79, 4.01, 0.54], [7.39, 8.58, 10.33], [6.17, 9.54, 7.04], [9.49, 3.82, 9.07], [9.56, 7.32, 6.59], [9.34, 8.21, 8.87], [0.36, 0.95, 1.97], [0.04, 9.28, 1.92], [9.99, 0.86, 5.92], [8.07, 1.76, 10.09], [9.08, 5.53, 2.36], [3.38, 4.39, 2.84], [8.73, 9.45, 6.46], [9.37, 10.16, 10.6], [6.18, 7.94, 3.34], [1.17, 0.57, 4.23], [1.06, 8.01, 7.56], [6.07, 1.1, 8.64], [3.74, 5.29, 8.95], [3.93, 0.89, 7.8], [5.46, 8.88, 1.21], [6.92, 5.57, 3.7], [7.17, 7.82, 8.15], [2.43, 6.46, 3.23], [8.94, 5.43, 5.02], [10.54, 6.15, 8.69], [2.49, 9.86, 8.94], [2.15, 2.26, 0.78], [2.6, 6.3, 0.26], [7.28, 1.08, 6.39], [4.29, 2.99, 8.96], [1.78, 2.63, 3.02], [2.47, 4.74, 5.06], [0.69, 6.72, 5.09], [4.69, 7.39, 7.23], [3.73, 8.38, 2.98], [5.79, 4.16, 2.01], [6.96, 4.22, 5.84], [5.75, 2.51, 0.13], [5.14, 4.08, 4.28], [1.36, 10.56, 0.18], [8.79, 1.39, 1.73], [9.69, 10.15, 3.89], [6.04, 2.1, 4.41], [3.0, 9.95, 4.73], [2.11, 1.6, 9.07], [1.87, 0.66, 6.62], [10.46, 1.78, 10.16], [9.02, 3.06, 5.9], [2.63, 3.24, 7.22]], "Ta": [[0.27, 4.69, 6.74], [1.48, 4.08, 9.54], [9.19, 7.67, 3.83], [6.91, 7.01, 5.77], [0.26, 4.57, 3.75], [4.5, 4.88, 6.55], [8.0, 3.89, 0.69], [6.99, 3.47, 8.4], [0.81, 8.12, 10.26], [7.05, 6.65, 1.45], [7.84, 9.6, 2.15], [5.22, 7.18, 9.92], [0.06, 10.39, 8.31], [3.38, 2.13, 4.86], [4.06, 0.61, 0.12], [5.13, 10.56, 3.16]]}}, "density": {"method": "The volume that VASP's r²SCAN gave after the learned potential's quench.", "known_error": "Against 31 measured amorphous metals it was 3% high on average, and its root-mean-square error in a change was 9%.", "g_per_cm3": 10.9}}